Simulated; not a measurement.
{"formula": "K4Ag3F10", "space_group": "I4/mmm", "property": "magnetic ground state among collinear orders", "method": {"name": "r²SCAN", "program": "dft", "known_error": "On oxides and halides that come out as metals without a U in our tests, it told rightly whether a magnet has a net moment or is an antiferromagnet in 25 of 44, and gave moments to 32 of 38 that have no magnetic order. Its competing phases and elements may have used any of our builds. Put on one zero, their energies agreed within 0.13 meV per atom in nine of ten, but about one magnetic run in fifty ended in another state."}, "notes": ["The moments are spins alone, and a site's is that within a sphere whose radius is about 0.4 of its atom's shortest bond.", "A label such as Ag1 counts that element's sites, in the structure's order.", "Without a U, r²SCAN can turn an insulating oxide or halide with moments into a metal.", "r²SCAN can give a metal moments that are too large, or that the real one lacks, and can choose the wrong order."], "caution": "Some of these results are doubtful; see the notes after them.", "values": {"magnetic_order": "ferrimagnetic", "kind_of_order_is_decided_in_this_method": false, "net_moment_μB_per_formula_unit": 0.67, "magnetisation_T": 0.028, "site_moments_μB": {"Ag1": -0.16, "Ag2": 0.27, "F1": -0.03, "F3": 0.05, "F4": 0.05}, "spin_polarisation_at_fermi_level_percent": -9, "list_of_orders": [{"order": "parallel spins (0.3 μB on only 2/3 of the Ag)", "energy_meV_per_magnetic_atom": 0}, {"order": "spins opposed in half of the Ag2–Ag2 pairs at 4.34 Å and half at 7.16 Å (0.2 μB on only 2/3 of the Ag)", "energy_meV_per_magnetic_atom": 1.2}, {"order": "spins opposed in none of the Ag2–Ag2 pairs at 4.34 Å and all at 7.16 Å (0.2 μB on only 2/3 of the Ag)", "energy_meV_per_magnetic_atom": 5.5}]}, "structure": {"cell": {"a": 4.332, "c": 30.178}, "sites": [["K", "4e", 0, 0, 0.2984], ["K", "4e", 0, 0, 0.4305], ["Ag", "2a", 0, 0, 0], ["Ag", "4e", 0, 0, 0.1423], ["F", "4c", 0, 0.5, 0], ["F", "4e", 0, 0, 0.0711], ["F", "4e", 0, 0, 0.214], ["F", "8g", 0, 0.5, 0.1401]], "relaxed_in": "r²SCAN", "starting_structure": "a calculated one from the Alexandria database"}, "ground_state": {"method": "r²SCAN", "program": "dft", "energy_above_hull_meV_per_atom": 13}, "notes_on_the_results": {"notes": ["By their coarse meshes of k-points, the list's energies can be several meV off.", "The polarisation is averaged over about 0.1 eV, and is negative since it favours the minority spin.", "The magnetic order is undecided, since the lowest states are too close to rank with confidence. One of them has opposed spins and no net moment, and the values are for another. Spins are opposed in all of the Ag1–Ag2 pairs at 4.29 Å and in none of the Ag1–Ag1 pairs at 4.33 Å. The pairs that F bridges at over 140° are Ag–F–Ag at 4.29 Å (180°), all opposed; and Ag–F–Ag at 4.33 Å (177 to 180°), all parallel.", "This is the lowest state found from ten collinear starts. The list's distances and energies, per Ag, are from rougher runs with fewer k-points, on the structure relaxed from parallel spins. The order that ends lowest has all of Ag1–Ag2 at 4.29 Å, none of Ag2–Ag2 at 4.34 Å and none at 7.16 Å opposed. The list leaves out the state without moments, which lies at +8.0."]}}